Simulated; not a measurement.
{"formula": "Hf3Co2NiGa3", "space_group": "P-62m", "property": "orbital make-up of the electronic states", "method": {"name": "r²SCAN, with Löwdin's projections of the states", "program": "our DFT code", "known_error": "In our tests on 61 crystals, our DFT code and VASP agreed within 0.05 eV on a centre and 1 point on a share nine times in ten, but another choice of orbitals often changes a share by 10 to 60% of itself, and typically moves a centre by 0.1 eV, or by 0.3 for an early metal's d and 0.7 for a metal's p."}, "notes": ["Our DFT code projects the states on free atoms' orbitals, made orthogonal by Löwdin's method, and our own script averages over energy, so counts and shares are approximate.", "A shell's centre is the mean energy of the middle 80% of its filled states, over all its element's atoms, and its marks are the means around their 10% and 90% points. Its count includes its share of the bonds, so a formally empty shell has one too.", "Energies are from the Fermi level, and states are counted down to −12 eV, or −17 for Hf 5d, Ga 4s and Ga 4p. A shell may have gaps between its marks, so its centre is a mean and needn't be a level. Weight in a distant band can pull a mark far out, and the centre too.", "Densities of states are of both spins, and are converged to about 5%, except beside narrow peaks and in dips. Those at the Fermi level are averaged over about 0.1 eV, so beside a steep edge they take in its tail.", "The rest of the states lies in shells that aren't named, such as most elements' outer s, or in no orbital, as between the atoms. Most metals' empty p shells aren't projected on, so their neighbours' counts and shares take in part of that weight.", "These states are calculated without spin–orbit coupling, which would split Hf 5d.", "The remaining notes are on the crystal's structure and ground state.", "r²SCAN can give a metal moments that are too large, or that the real one lacks, and can choose the wrong order."], "structure": {"cell": {"a": 6.939, "c": 3.248}, "sites": [["Hf", "3f", 0.4014, 0, 0], ["Co", "2d", "1/3", "2/3", 0.5], ["Ni", "1a", 0, 0, 0], ["Ga", "3g", 0.736, 0, 0.5]], "relaxed_in": "r²SCAN", "starting_structure": "a calculated one from the Open Quantum Materials Database"}, "values": {"filled_shells": {"Hf 5d": {"electrons_per_atom": 3.1, "centre_eV": -2.47, "lower_mark_eV": -5.9, "upper_mark_eV": -0.5}, "Co 3d": {"electrons_per_atom": 7.8, "centre_eV": -1.92, "lower_mark_eV": -3.2, "upper_mark_eV": -0.8}, "Ni 3d": {"electrons_per_atom": 8.8, "centre_eV": -2.09, "lower_mark_eV": -3.4, "upper_mark_eV": -1.0}, "Ga 4s": {"electrons_per_atom": 1.1, "centre_eV": -7.02, "lower_mark_eV": -9.2, "upper_mark_eV": -3.1}, "Ga 4p": {"electrons_per_atom": 2.5, "centre_eV": -3.07, "lower_mark_eV": -6.7, "upper_mark_eV": -0.5}}, "states_at_the_fermi_level_per_eV_per_atom": 0.52, "mean_states_per_eV_per_atom_in_ranges_from_the_fermi_level": {"−1.5 to 0 eV": 0.93, "−0.3 to 0 eV": 0.63, "0 to 0.3 eV": 0.31, "0 to 1.5 eV": 0.4}, "shares_at_the_fermi_level_percent": {"Hf 5d": 35, "Co 3d": 26, "Ga 4p": 22, "Ni 3d": 8, "Ga 4s": 1, "the rest": 8}, "states_at_the_fermi_level_per_eV_per_atom_of_its_element": {"Hf 5d": 0.55, "Co 3d": 0.6, "Ni 3d": 0.36, "Ga 4s": 0.014, "Ga 4p": 0.34}}, "ground_state": {"method": "r²SCAN", "program": "our DFT code", "energy_above_hull_meV_per_atom": 0, "magnetic_order": "antiferromagnetic"}, "notes_on_the_results": {"notes": ["Within 1.5 eV of the Fermi level the density of states, per eV and atom and averaged over about 0.1 eV, is highest (1.72) at −1.45 eV. It stays above half of that from −2.93 to −0.83 eV, which reaches beyond those 1.5 eV. Within 1.5 eV of the Fermi level it is lowest (0.16) at +0.40 eV."]}, "run_times": {"this_property": ["Our DFT code, r²SCAN single point with density of states (9 atoms, 396 k-points, 2,420-point k-mesh for the density of states, spin-polarised): 88 s on 16 vCPUs (AMD EPYC)."]}}